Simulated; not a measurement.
{"formula": "CuMgVO4", "space_group": "Cmcm", "property": "infrared spectrum", "method": {"name": "r²SCAN, from the harmonic vibrations at Γ and the Born charges", "program": "dft", "known_error": "In our tests of r²SCAN on 200 measured infrared and Raman lines of 41 crystals, half of the frequencies were within 1.6% and nine in ten within 7%, soft ones worst, but no intensity was compared with a measurement."}, "notes": ["By symmetry, the optical modes are 6Ag + 5B1g + 2B2g + 5B3g, seen in Raman spectra alone; 6B1u + 7B2u + 5B3u, seen in infrared spectra alone; and 3Au, seen in neither.", "The lines are at their harmonic, transverse frequencies. Stability away from Γ wasn't calculated. Intensities are areas, averaged over directions and for a mole of the formula as it's written. A relative one has the largest as 100, and is null where symmetry forbids the line. Brackets give the direction of the field that is absorbed. Only the main shares of the kinetic energy are given. A line with no motion named may still stretch bonds.", "The remaining notes are on the crystal's structure and ground state.", "r²SCAN binds monovalent Cu in oxides too weakly against divalent Cu and the metal, by about 0.1 eV for each Cu atom in our test against measurement. So it makes Cu₂O unstable against CuO and Cu, though the real one is stable.", "r²SCAN puts Cu's and Ag's filled d levels too high, so such a compound's gap is typically 0.8 to 1.5 eV too narrow, and can close."], "values": {"infrared_active_lines": 18, "strongest_line_cm-1": 820, "its_intensity_km_per_mol": 1370, "total_intensity_km_per_mol": 4696, "highest_polar_longitudinal_frequency_cm-1": 903, "lines": [{"frequency_cm-1": 56, "symmetry": "B3u (∥ a)", "relative_intensity": 2, "raman_active": false, "kinetic_energy": "Cu 68%, O 16%"}, {"frequency_cm-1": 59, "symmetry": "B1g", "relative_intensity": null, "raman_active": true, "kinetic_energy": "Cu 100%"}, {"frequency_cm-1": 78, "symmetry": "B3g", "relative_intensity": null, "raman_active": true, "kinetic_energy": "Cu 70%, O 19%"}, {"frequency_cm-1": 87, "symmetry": "Ag", "relative_intensity": null, "raman_active": true, "kinetic_energy": "Cu 96%"}, {"frequency_cm-1": 114, "symmetry": "B2u (∥ b)", "relative_intensity": 0, "raman_active": false, "kinetic_energy": "Cu 67%, V 15%"}, {"frequency_cm-1": 124, "symmetry": "B1u (∥ c)", "relative_intensity": 0, "raman_active": false, "kinetic_energy": "Cu 44%, O 29%, Mg 21%"}, {"frequency_cm-1": 180, "symmetry": "B1g", "relative_intensity": null, "raman_active": true, "kinetic_energy": "V 56%, O 44%", "motion": "shifts VO₄ groups"}, {"frequency_cm-1": 208, "symmetry": "Au", "relative_intensity": null, "raman_active": false, "kinetic_energy": "O 100%", "motion": "turns VO₄ groups"}, {"frequency_cm-1": 210, "symmetry": "B1g", "relative_intensity": null, "raman_active": true, "kinetic_energy": "O 96%", "motion": "turns VO₄ groups"}, {"frequency_cm-1": 213, "symmetry": "Ag", "relative_intensity": null, "raman_active": true, "kinetic_energy": "V 55%, O 43%", "motion": "shifts VO₄ groups"}, {"frequency_cm-1": 240, "symmetry": "B3u (∥ a)", "relative_intensity": 5, "raman_active": false, "kinetic_energy": "O 86%", "motion": "turns VO₄ groups"}, {"frequency_cm-1": 242, "symmetry": "B1u (∥ c)", "relative_intensity": 2, "raman_active": false, "kinetic_energy": "Mg 66%, V 20%"}, {"frequency_cm-1": 244, "symmetry": "B3g", "relative_intensity": null, "raman_active": true, "kinetic_energy": "V 55%, O 32%", "motion": "shifts VO₄ groups"}, {"frequency_cm-1": 245, "symmetry": "Au", "relative_intensity": null, "raman_active": false, "kinetic_energy": "Mg 93%"}, {"frequency_cm-1": 262, "symmetry": "B2g", "relative_intensity": null, "raman_active": true, "kinetic_energy": "O 100%", "motion": "turns VO₄ groups"}, {"frequency_cm-1": 293, "symmetry": "B3u (∥ a)", "relative_intensity": 22, "raman_active": false, "kinetic_energy": "O 77%", "motion": "bends VO₄ groups"}, {"frequency_cm-1": 297, "symmetry": "B1u (∥ c)", "relative_intensity": 8, "raman_active": false, "kinetic_energy": "Mg 70%"}, {"frequency_cm-1": 317, "symmetry": "B3u (∥ a)", "relative_intensity": 22, "raman_active": false, "kinetic_energy": "Mg 62%, O 23%"}, {"frequency_cm-1": 328, "symmetry": "B2u (∥ b)", "relative_intensity": 30, "raman_active": false, "kinetic_energy": "Mg 82%"}, {"frequency_cm-1": 353, "symmetry": "B2g", "relative_intensity": null, "raman_active": true, "kinetic_energy": "O 100%", "motion": "bends VO₄ groups"}, {"frequency_cm-1": 368, "symmetry": "B2u (∥ b)", "relative_intensity": 0, "raman_active": false, "kinetic_energy": "Mg 88%"}, {"frequency_cm-1": 379, "symmetry": "B1g", "relative_intensity": null, "raman_active": true, "kinetic_energy": "O 93%", "motion": "bends VO₄ groups"}, {"frequency_cm-1": 382, "symmetry": "Ag", "relative_intensity": null, "raman_active": true, "kinetic_energy": "O 97%", "motion": "bends VO₄ groups"}, {"frequency_cm-1": 385, "symmetry": "Au", "relative_intensity": null, "raman_active": false, "kinetic_energy": "O 93%", "motion": "bends VO₄ groups"}, {"frequency_cm-1": 386, "symmetry": "B1u (∥ c)", "relative_intensity": 15, "raman_active": false, "kinetic_energy": "O 69%, Mg 21%"}, {"frequency_cm-1": 389, "symmetry": "B3g", "relative_intensity": null, "raman_active": true, "kinetic_energy": "O 99%", "motion": "bends VO₄ groups"}, {"frequency_cm-1": 408, "symmetry": "B2u (∥ b)", "relative_intensity": 12, "raman_active": false, "kinetic_energy": "O 73%", "motion": "bends VO₄ groups"}, {"frequency_cm-1": 410, "symmetry": "B3g", "relative_intensity": null, "raman_active": true, "kinetic_energy": "O 82%, Cu 17%", "motion": "turns VO₄ groups"}, {"frequency_cm-1": 422, "symmetry": "B1u (∥ c)", "relative_intensity": 0, "raman_active": false, "kinetic_energy": "O 80%", "motion": "stretches Cu–O"}, {"frequency_cm-1": 458, "symmetry": "Ag", "relative_intensity": null, "raman_active": true, "kinetic_energy": "O 89%", "motion": "bends VO₄ groups"}, {"frequency_cm-1": 473, "symmetry": "B2u (∥ b)", "relative_intensity": 11, "raman_active": false, "kinetic_energy": "O 91%", "motion": "bends VO₄ groups"}, {"frequency_cm-1": 679, "symmetry": "B1g", "relative_intensity": null, "raman_active": true, "kinetic_energy": "O 67%, V 33%", "motion": "stretches V–O antisymmetrically"}, {"frequency_cm-1": 700, "symmetry": "B3u (∥ a)", "relative_intensity": 64, "raman_active": false, "kinetic_energy": "O 65%, V 33%", "motion": "stretches V–O antisymmetrically"}, {"frequency_cm-1": 736, "symmetry": "B2u (∥ b)", "relative_intensity": 10, "raman_active": false, "kinetic_energy": "O 91%", "motion": "stretches V–O"}, {"frequency_cm-1": 744, "symmetry": "Ag", "relative_intensity": null, "raman_active": true, "kinetic_energy": "O 80%, V 20%", "motion": "stretches V–O"}, {"frequency_cm-1": 820, "symmetry": "B1u (∥ c)", "relative_intensity": 100, "raman_active": false, "kinetic_energy": "O 69%, V 31%", "motion": "stretches V–O antisymmetrically"}, {"frequency_cm-1": 844, "symmetry": "Ag", "relative_intensity": null, "raman_active": true, "kinetic_energy": "O 89%", "motion": "stretches V–O"}, {"frequency_cm-1": 849, "symmetry": "B2u (∥ b)", "relative_intensity": 39, "raman_active": false, "kinetic_energy": "O 82%, V 18%", "motion": "stretches V–O"}, {"frequency_cm-1": 853, "symmetry": "B3g", "relative_intensity": null, "raman_active": true, "kinetic_energy": "O 68%, V 32%", "motion": "stretches V–O antisymmetrically"}]}, "structure": {"cell": {"a": 5.7, "b": 8.624, "c": 6.246}, "sites": [["Cu", "4c", 0, 0.3362, 0.25], ["Mg", "4a", 0, 0, 0], ["V", "4c", 0, 0.6436, 0.25], ["O", "8f", 0, 0.2412, 0.5299], ["O", "8g", 0.2479, 0.0231, 0.25]], "relaxed_in": "r²SCAN", "starting_structure": "a calculated one from the Materials Project"}, "ground_state": {"method": "r²SCAN", "program": "dft", "energy_above_hull_meV_per_atom": 19, "magnetic_order": "none"}, "notes_on_the_results": {"notes": ["The Born charges, as means over directions and each element's atoms, are 0.56 for Cu, 2.59 for Mg, 3.84 for V and −1.75 for O."]}, "run_times": {"this_property": ["r²SCAN DFPT Γ-point phonons, permittivity and Born charges with their ground state (14 atoms, 128 k-points, further k-points of its own for the field's response): 36 s on 16 vCPUs (AMD EPYC)."]}}